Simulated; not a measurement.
{"formula": "Ag4TeS4", "space_group": "I4/m", "property": "relaxed structure and formation energy", "method": {"name": "r²SCAN", "program": "dft", "known_error": "On compounds other than oxides and halides in our tests, it missed measured formation enthalpies by 0.06 eV per atom and volumes by 1.6% on average. Its competing phases and elements may have used any of our builds. Put on one zero, their energies agreed within 0.13 meV per atom in nine of ten, but about one magnetic run in fifty ended in another state."}, "notes": ["A learned potential took the relaxation's first steps, and DFT finished it. No distortion of lower symmetry was looked for, except any that an order of spins or orbitals brings, so the crystal may be unstable against one.", "The values with spin–orbit coupling rest on a further run, with no atom moved. All the others leave it out.", "The hull is built from a list of measured and predicted phases of these elements, in the same method. Most of those were relaxed by a learned potential and then loosely by DFT, which in a few left the potential's cell as it was.", "In our tests the cohesive energies of 22 transition metals missed by 0.4 eV per atom on average, and a compound carries its elements' errors in proportion.", "The states at the Fermi level are averaged over about 0.1 eV.", "The formation energy is relative to fcc Ag, trigonal Te and orthorhombic S₈.", "Our list of phases has no other structure of this formula, so none was compared."], "values": {"formation_energy_eV_per_atom": -0.01, "energy_above_hull_meV_per_atom": 91, "cohesive_energy_eV_per_atom": 2.85, "band_gap_eV": 0.0, "states_at_fermi_level_per_eV_per_atom": 0.55, "unenhanced_sommerfeld_coefficient_mJ_per_K2_per_mol_of_atoms": 1.31, "density_g_per_cm3": 5.34, "volume_Å3_per_atom": 23.77, "magnetic_order": "none", "formation_energy_with_spin_orbit_eV_per_atom": -0.007, "band_gap_with_spin_orbit_eV": 0.0, "states_at_fermi_level_with_spin_orbit_per_eV_per_atom": 0.55, "dimensions_of_bonding": 3, "is_polar": false, "nearest_neighbours_Å": {"Ag–S": 2.44, "Te–S": 2.62}, "neighbours": {"Ag": "4 S (1 at 2.44, 2 at 2.46 and 1 at 3.12 Å) [AgS₄, with angles of 83, 105, 109 and 124°]", "Te": "4 S at 2.62 Å [TeS₄ square]", "S": "4 Ag (1 at 2.44, 2 at 2.46 and 1 at 3.12 Å) and 1 Te at 2.62 Å"}, "shortest_distances_of_other_pairs_Å": {"Ag–Ag": 3.3}, "lowest_mixture_of_other_formulas": [{"formula": "Ag2TeS3", "space_group": "Cc", "share_of_atoms": 0.667, "formation_energy_eV_per_atom": -0.09, "structure_is_from": "the Materials Project"}, {"formula": "Ag2S", "space_group": "Cmcm", "share_of_atoms": 0.333, "formation_energy_eV_per_atom": -0.125, "structure_is_from": "the Materials Project"}], "energy_above_that_mixture_meV_per_atom": 91}, "structure": {"cell": {"a": 10.472, "c": 3.902}, "sites": [["Ag", "8h", 0.1597, 0.3392, 0], ["Te", "2a", 0, 0, 0], ["S", "8h", 0.0535, 0.7555, 0]], "relaxed_in": "r²SCAN", "before_relaxation": {"source": "a calculated one from the Alexandria database", "space_group": "I4/m", "cell": {"a": 10.55, "c": 3.939}, "sites": [["Ag", "8h", 0.1603, 0.3419, 0], ["Te", "2a", 0, 0, 0], ["S", "8h", 0.0515, 0.7554, 0]]}}, "notes_on_the_results": {"notes": ["Through its 4 S, Ag shares edges with 2 Ag and 1 Te, and corners with 8 Ag (Ag–S–Ag 105 to 173°) and 2 Te. Through its 4 S, Te shares edges with 4 Ag, and corners with 8 Ag.", "No lower state came from starting with parallel spins."]}, "run_times": {"relaxation_and_ground_state": ["The learned potential PET-MAD, first guess at the structure, which DFT may not use (9 atoms): 13 s on 4 vCPUs (AMD EPYC).", "r²SCAN single point, 4 runs (9 atoms): from 9 s (160 k-points, light settings) to 13 s (160 k-points, spin-polarised, light settings) on 4 vCPUs (AMD EPYC), summing to 45 s.", "r²SCAN single point (9 atoms, 648 k-points): 8 s on 16 vCPUs (AMD EPYC).", "r²SCAN relaxation (9 atoms, 180 k-points, 9 steps): 13 s on 16 vCPUs (AMD EPYC).", "r²SCAN single point with band energies (9 atoms, 320 k-points, bands at 166 k-points): 13 s on 16 vCPUs (AMD EPYC).", "r²SCAN single point with density of states (9 atoms, 81 k-points, 648-point k-mesh for the density of states): 17 s on 4 vCPUs (AMD EPYC).", "r²SCAN+SOC single point with density of states (9 atoms, 81 k-points, 648-point k-mesh for the density of states): 18 s on 16 vCPUs (AMD EPYC).", "Together these used 19 vCPU-minutes."]}}